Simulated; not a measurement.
{"formula": "LuVO4", "space_group": "I4_1/amd", "property": "the band gap in LAK, TASK, mTASK or HLE17, semilocal stand-ins for a hybrid", "method": {"name": "a meta-GGA made for gaps, starting from the crystal as relaxed in r²SCAN", "program": "VASP 6.6.1", "settings": {"functional": "HLE17"}, "run_in": "HLE17", "in_general": "Each meta-GGA is self-consistent on the ground state's structure and magnetic order, without spin–orbit coupling. In our tests against measured gaps, mean errors for s–p semiconductors and wide-gap insulators were: TASK +0.1 and −0.5 eV, mTASK +0.4 and +0.5, LAK −0.2 and −2.4, HLE17 −0.3 and −1.7, and r²SCAN −0.6 and −2.5. All were low for oxides with empty d shells, and TASK averaged −0.7 in oxides and fluorides. VASP gives the levels, and our own scripts find the band edges. Any check in GPAW calls Libxc through a wrapper of our own for LAK and HLE17, and makes some of its PAW files afresh.", "caveats": ["HLE17's authors scaled its exchange and correlation empirically, partly to match semiconductors' measured band gaps, and this crystal may have been among those used."]}, "structure": {"origin_choice": 2, "cell": {"a": 7.016, "c": 6.215}, "sites": [["Lu", "4a", 0, 0.75, 0.125], ["V", "4b", 0, 0.25, 0.375], ["O", "16h", 0, 0.0631, 0.1996]], "relaxed_in": "r²SCAN", "starting_structure": "a measured one from the Crystallography Open Database"}, "values": {"band_gap_in_HLE17_in_eV": 3.08, "excess_of_the_least_direct_gap_over_the_band_gap_in_HLE17_in_eV": 0}, "notes_on_the_results": {"notes": ["Band gap in HLE17, by VASP, on the structure that r²SCAN gave: 3.08 eV, direct, at Γ.", "Band gap in r²SCAN itself, by our DFT code in the ground state: 3.32 eV, direct, at Γ."]}, "run_times": {"this_calculation": ["VASP, HLE17 ground state and band-edge search (12 atoms, 4×4×4 k-mesh): 4.0 min on 16 vCPUs (AMD EPYC)."]}}